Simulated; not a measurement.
{"formula": "CrBr3", "space_group": "R-3", "property": "the optical frequencies, with the atoms that move in each", "method": {"name": "lattice dynamics at Γ, starting from the crystal as relaxed in B3LYP", "program": "our DFT code", "run_in": "B3LYP", "as_run": ["Our DFT code calculated the vibrations at Γ by perturbation theory in B3LYP, for the relaxed crystal, in its magnetic order. The force constants come from a coarser k-mesh than usual, on which soft polar vibrations come out too soft."], "in_general": "The harmonic frequencies at the zone centre of the primitive cell are calculated in the ground state's own method and magnetic order, for a metal or an insulator. They leave out the longitudinal shift, anharmonicity and the rest of the zone, so they can't show that a crystal is stable. Against 15 or more crystals' measurements, r²SCAN's and HSE06's highest frequency was typically 2 or 3% off, more if soft. Our DFT code gives the force constants, or VASP the forces on displaced atoms, from which our own scripts take them. The scripts impose the crystal's symmetry and the acoustic sum rule, and find the modes.", "caveats": ["It is sometimes given in P3, a subgroup of this structure's R-3."]}, "notes": ["Our DFT code calculated the vibrations at Γ by perturbation theory in B3LYP, for the relaxed crystal, in its magnetic order. The force constants come from a coarser k-mesh than usual, on which soft polar vibrations come out too soft."], "caution": "Some of these results are doubtful; see the notes after them.", "values": {"lowest_optical_vibration_at_Γ_in_cm⁻¹": 65, "highest_vibration_at_Γ_without_the_longitudinal_shift_in_cm⁻¹": 298}, "structure": {"cell": {"a": 6.533, "c": 30.946}, "sites": [["Cr", "6c", 0, 0, 0.1667], ["Br", "18f", -0.028, 0.3053, 0.1199]], "relaxed_in": "B3LYP", "starting_structure": "a measured one from the Crystallography Open Database"}, "notes_on_the_results": {"notes": ["Optical vibrations at Γ in cm⁻¹, each with the element that has the largest share of its kinetic energy: 65 (×2, 100% Br), 72 (98% Br), 92 (100% Br), 101 (×2, 96% Br), 117 (78% Br), 133 (×2, 96% Br), 144 (×2, 91% Br), 145 (×2, 100% Br), 172 (100% Br), 173 (100% Br), 213 (78% Cr), 232 (×2, 78% Cr), 258 (×2, 86% Cr), 298 (80% Cr). In a polar crystal these are the transverse frequencies.", "Each element's frequency in cm⁻¹, if one of its atoms moved in every primitive cell, all in step, with the other atoms held, as a root mean square over sites and directions: Cr 229 and Br 128. The root mean square of all the frequencies at Γ, with the three acoustic ones as zero, is 159 cm⁻¹."], "on_the_method": {"caveats": ["Its layers, chains or molecules are all but unbound in this functional, so its volume probably depends on where the relaxation stopped."]}}, "run_times": {"this_calculation": ["Our DFT code, B3LYP DFPT Γ-point phonons with their ground state (8 atoms, 16 k-points, spin-polarised): 11 min on 32 vCPUs (AMD EPYC)."]}}